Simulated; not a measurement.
{"material": "amorphous SiO₂/largely crystalline HfO₂ with an oxide layer of 75% Nb and 25% Ac", "family": "dipole layers between amorphous silica and largely crystalline hafnia", "design": {"dopant": "Ac", "codopant": "Nb", "share": 75}, "added_cations_1e14_per_cm2": {"Ac": 1.81, "Nb": 5.44}, "method": "Learned potentials made this structure. NEP89 quenched the two films, and PET-MAD relaxed them, and then, with every mass set to 25 u, melted the middle of the stack at 5000 K, held it at 3200 K for 4.5 ps, cooled it to 1400 K in 9 ps and then to 100 K, and relaxed it. r²SCAN at 500 eV (PAW, Γ point, dipole correction) then relaxed it for up to 12 steps, towards 0.12 eV/Å. Atoms tagged 0 stayed where the potentials put them, and those tagged 2 moved as one body. The undoped stacks' and crystalline oxides' values were calculated beforehand in the DFT code, with the same PAW files. A threshold shift is the vacuum step of a blank, which is the same stack with a layer of HfO₂, less this stack's.", "check_against_measurements": "This method missed its check: for six elements, differences between mean shifts were 0.32 V off, where 0.25 was allowed and predicting no change gives 0.44. That supports a large change's direction, and not its size. The other quantities are unchecked. No measured shift was compared for Ac. No measured shift was compared for Nb.", "limits": "There is no silicon channel, gate metal or fixed charge, and the layer was put at the interface by hand. The potentials have no explicit long-range electrostatics. PET-MAD's energies favour large dipoles more than r²SCAN's do, so it probably exaggerates differences between layers. The slab's free faces can set its gap. The melt's height is fixed by an assumed volume for each oxide, which the added thickness mostly repeats.", "note": "This is one small glass. Its step scatters from glass to glass by 0.6 to 1.2 V, depending on the layer, so only the mean of many is a prediction. A state's shares are as the DFT code divides it among the atoms, and another division would give other shares.", "zero_of_the_shifts": "The blank only adds HfO₂ to HfO₂, which should shift nothing, yet its vacuum step lies 0.26 ± 0.05 V from that of the stack with no layer, for an unknown cause. So the zero of these shifts is unsure by about that much, and those from the blank were mostly more negative than the measured ones. This layer's mean shift is negative from the blank and positive from the stack with no layer, so the calculation doesn't show which way it moves a threshold.", "threshold_shift_of_all_cells_V": {"mean": -0.181, "standard_error": 0.074, "cells": 128, "mean_from_the_stack_with_no_layer": 0.084}, "r2SCAN": {"vacuum_step_hafnia_less_silica_eV": -1.216, "slab_gap_eV": 3.396, "highest_filled_state_shares": {"O": 0.95, "Si": 0.0, "Hf": 0.03, "Nb": 0.01, "Ac": 0.0}, "lowest_empty_state_shares": {"O": 0.31, "Si": 0.01, "Hf": 0.02, "Nb": 0.66, "Ac": 0.0}, "threshold_shift_V": 0.126, "largest_force_left_eV_per_angstrom": 0.063, "dopants": {"Ac": {"effective_coordination_number": 6.22, "oxygen_bond_angstrom": 2.585, "share_of_its_oxygens_on_Si": 0.23, "share_of_its_oxygens_on_Hf": 0.46}, "Nb": {"effective_coordination_number": 4.91, "oxygen_bond_angstrom": 1.949, "share_of_its_oxygens_on_Si": 0.21, "share_of_its_oxygens_on_Hf": 0.57}}, "Si_O_Si_bridges": 44, "oxygens_on_one_Si": 8, "O_O_bonds": 0}, "structure_from_the_learned_potentials": {"cell_angstrom": [10.5, 10.5, 30.0], "elements": "O O O Si O O Si Si O O O O O O Si O O Si Si O O O Si O O Si Si Si Si O O O Si Si O O O O O O O O O Si O Si O O O O O O Si Si Si O Si O Si O Si O O Si O Si Si O O O O O O O Hf Hf O O O Hf O O O Hf O Hf Hf O O O O Hf O Hf O O Hf O Hf O Hf O O Hf O Hf O O O O O O Hf O O O O Hf Hf Hf O O O O O Hf O Hf O O O Hf Hf Hf O O Hf O Hf O O O O O O O O O O Nb O Nb Ac O Ac O Nb O O O O Nb O Nb O O O O Nb O", "tags": "01010100010011000111100111110000001010000111001100110011100000001111001121211112211112222111111121111222212212222111221122211112121121122122112111111111111111111111111111", "positions_angstrom": [[1.491, 1.993, 8.91], [2.09, 4.521, 10.24], [9.067, 2.102, 5.404], [4.68, 9.182, 11.944], [9.126, 8.83, 7.562], [0.624, 6.761, 11.587], [10.117, 4.784, 8.286], [3.852, 3.66, 6.573], [1.049, 8.034, 7.629], [4.531, 8.646, 10.429], [8.272, 7.332, 5.562], [5.706, 0.946, 8.131], [7.348, 2.089, 9.885], [0.434, 10.037, 9.271], [5.2, 6.271, 7.188], [8.322, 10.027, 5.367], [3.523, 3.583, 8.133], [0.759, 0.967, 9.966], [8.449, 5.201, 16.917], [0.117, 4.438, 12.588], [7.039, 8.815, 14.987], [2.605, 4.09, 5.661], [10.39, 8.672, 8.564], [9.879, 1.618, 10.482], [8.664, 6.074, 11.527], [8.425, 1.957, 11.094], [7.649, 9.726, 11.444], [9.456, 4.612, 11.468], [1.323, 4.971, 6.035], [8.034, 4.657, 5.758], [4.728, 7.453, 6.182], [4.507, 6.543, 8.635], [7.152, 0.854, 8.882], [3.943, 8.838, 6.478], [2.512, 7.132, 10.058], [4.949, 4.838, 6.483], [9.969, 4.61, 9.892], [9.481, 3.463, 7.582], [6.614, 1.457, 5.685], [8.233, 0.871, 7.663], [0.058, 4.29, 5.296], [7.372, 10.009, 9.842], [3.1, 2.436, 13.05], [3.752, 7.819, 9.285], [1.112, 4.947, 7.664], [1.286, 8.006, 6.016], [8.414, 3.409, 11.768], [3.594, 2.398, 10.474], [4.82, 10.1, 6.051], [6.773, 6.34, 7.449], [7.848, 0.814, 16.187], [9.832, 7.652, 9.643], [9.26, 3.594, 5.965], [5.319, 1.043, 6.541], [2.622, 3.181, 9.409], [4.171, 6.088, 14.745], [3.165, 1.457, 11.726], [9.29, 6.03, 7.646], [9.034, 8.709, 5.937], [0.013, 8.662, 5.288], [8.076, 6.075, 6.565], [2.578, 8.879, 5.628], [1.52, 6.485, 5.538], [8.101, 0.973, 6.04], [6.324, 9.096, 12.172], [2.008, 5.961, 11.078], [9.651, 7.336, 11.187], [9.976, 5.353, 16.388], [3.565, 8.89, 8.057], [4.25, 2.17, 6.145], [4.188, 0.233, 12.033], [8.009, 0.699, 12.054], [6.876, 5.338, 24.006], [10.026, 3.887, 20.334], [4.164, 5.575, 24.106], [3.516, 9.106, 17.026], [10.085, 3.138, 18.003], [0.138, 0.9, 16.93], [5.455, 4.619, 12.943], [4.281, 1.672, 24.145], [8.188, 0.224, 24.148], [1.617, 2.007, 19.324], [3.978, 8.23, 13.041], [8.347, 9.326, 20.065], [3.343, 8.567, 19.013], [6.946, 7.266, 23.319], [1.382, 3.531, 22.536], [5.243, 7.288, 24.538], [10.462, 3.455, 24.125], [2.675, 6.873, 21.133], [4.242, 3.658, 15.321], [1.174, 4.068, 18.953], [6.614, 10.046, 20.54], [4.634, 9.138, 20.465], [8.258, 1.294, 21.777], [8.038, 5.261, 18.561], [9.539, 9.046, 23.941], [5.367, 5.318, 17.753], [3.979, 5.505, 20.321], [5.338, 8.173, 17.169], [8.928, 2.282, 20.137], [8.005, 8.024, 24.712], [8.291, 6.148, 22.174], [9.154, 5.075, 23.699], [5.671, 1.922, 22.712], [3.652, 5.185, 16.704], [2.695, 2.082, 23.063], [4.874, 5.362, 22.291], [1.406, 10.157, 20.528], [2.31, 4.988, 23.542], [2.959, 10.464, 24.305], [8.463, 8.979, 22.23], [6.366, 3.844, 22.557], [7.771, 3.76, 16.57], [2.773, 5.738, 18.685], [2.253, 4.165, 20.77], [10.238, 6.735, 24.185], [4.154, 8.902, 23.775], [6.631, 7.069, 18.274], [3.712, 1.999, 18.912], [4.612, 3.622, 24.62], [5.472, 10.483, 24.265], [7.999, 3.262, 23.604], [4.336, 0.506, 19.936], [0.107, 7.422, 20.854], [9.347, 5.873, 20.398], [7.279, 3.682, 20.745], [9.366, 1.767, 23.482], [2.574, 3.538, 17.458], [0.186, 0.318, 24.092], [7.49, 9.096, 18.097], [6.424, 3.584, 18.545], [6.808, 0.082, 22.639], [1.56, 7.421, 19.421], [7.771, 2.105, 18.587], [2.857, 7.316, 24.001], [1.668, 0.186, 22.572], [3.406, 9.506, 22.004], [1.274, 6.793, 22.794], [5.779, 8.736, 22.372], [0.311, 1.795, 21.987], [0.062, 5.182, 22.212], [0.816, 8.762, 22.908], [0.944, 8.896, 18.144], [10.12, 2.918, 15.168], [2.84, 5.71, 12.456], [1.72, 0.811, 11.294], [4.746, 3.635, 19.882], [8.759, 5.49, 14.105], [2.7, 7.468, 14.459], [8.073, 7.393, 19.79], [3.832, 4.303, 13.59], [6.733, 6.604, 14.024], [0.959, 6.822, 14.317], [2.09, 1.999, 15.556], [8.857, 8.649, 11.79], [6.665, 9.829, 16.418], [2.715, 0.468, 17.637], [9.586, 0.352, 19.478], [1.894, 4.383, 14.836], [7.519, 6.457, 16.436], [0.971, 0.178, 18.799], [2.835, 7.116, 16.444], [0.019, 5.034, 14.517], [4.906, 10.426, 16.209], [0.277, 5.916, 18.882], [2.57, 9.198, 15.134], [5.172, 2.368, 17.674], [9.205, 2.153, 16.636], [5.336, 7.054, 19.932]]}, "structure_after_r2SCAN": {"cell_angstrom": [10.5, 10.5, 30.0], "elements": "O O O Si O O Si Si O O O O O O Si O O Si Si O O O Si O O Si Si Si Si O O O Si Si O O O O O O O O O Si O Si O O O O O O Si Si Si O Si O Si O Si O O Si O Si Si O O O O O O O Hf Hf O O O Hf O O O Hf O Hf Hf O O O O Hf O Hf O O Hf O Hf O Hf O O Hf O Hf O O O O O O Hf O O O O Hf Hf Hf O O O O O Hf O Hf O O O Hf Hf Hf O O Hf O Hf O O O O O O O O O O Nb O Nb Ac O Ac O Nb O O O O Nb O Nb O O O O Nb O", "tags": "01010100010011000111100111110000001010000111001100110011100000001111001121211112211112222111111121111222212212222111221122211112121121122122112111111111111111111111111111", "positions_angstrom": [[1.491, 1.993, 8.91], [2.136, 4.513, 10.235], [9.067, 2.102, 5.404], [4.766, 9.155, 11.881], [9.126, 8.83, 7.562], [0.656, 6.776, 11.56], [10.117, 4.784, 8.286], [3.852, 3.66, 6.573], [1.049, 8.034, 7.629], [4.604, 8.638, 10.364], [8.272, 7.332, 5.562], [5.706, 0.946, 8.131], [7.363, 2.091, 9.881], [0.418, 10.041, 9.253], [5.2, 6.271, 7.188], [8.322, 10.027, 5.367], [3.523, 3.583, 8.133], [0.764, 0.959, 9.952], [8.538, 5.135, 16.677], [0.246, 4.389, 12.467], [7.182, 8.772, 14.749], [2.605, 4.09, 5.661], [10.39, 8.672, 8.564], [9.908, 1.627, 10.491], [8.704, 6.079, 11.514], [8.447, 1.972, 11.088], [7.719, 9.741, 11.421], [9.504, 4.607, 11.462], [1.323, 4.971, 6.035], [8.034, 4.657, 5.758], [4.728, 7.453, 6.182], [4.507, 6.543, 8.635], [7.152, 0.854, 8.882], [3.943, 8.838, 6.478], [2.516, 7.151, 10.041], [4.949, 4.838, 6.483], [9.987, 4.613, 9.878], [9.481, 3.463, 7.582], [6.614, 1.457, 5.685], [8.233, 0.871, 7.663], [0.058, 4.29, 5.296], [7.423, 10.015, 9.823], [3.122, 2.393, 12.924], [3.762, 7.82, 9.275], [1.112, 4.947, 7.664], [1.286, 8.006, 6.016], [8.444, 3.422, 11.764], [3.636, 2.342, 10.388], [4.82, 10.1, 6.051], [6.773, 6.34, 7.449], [7.976, 0.748, 15.906], [9.842, 7.636, 9.625], [9.26, 3.594, 5.965], [5.319, 1.043, 6.541], [2.629, 3.169, 9.398], [4.319, 6.003, 14.57], [3.214, 1.397, 11.633], [9.29, 6.03, 7.646], [9.034, 8.709, 5.937], [0.013, 8.662, 5.288], [8.076, 6.075, 6.565], [2.578, 8.879, 5.628], [1.52, 6.485, 5.538], [8.101, 0.973, 6.04], [6.4, 9.08, 12.1], [2.027, 5.964, 11.056], [9.69, 7.343, 11.174], [10.101, 5.272, 16.279], [3.565, 8.89, 8.057], [4.25, 2.17, 6.145], [4.255, 0.2, 11.961], [8.045, 0.71, 12.046], [7.001, 5.285, 23.717], [10.152, 3.824, 20.128], [4.289, 5.522, 23.817], [3.628, 9.05, 16.756], [10.164, 2.994, 17.87], [0.225, 0.821, 16.701], [5.5, 4.55, 12.671], [4.406, 1.62, 23.856], [8.313, 0.171, 23.859], [1.743, 1.91, 19.123], [4.123, 8.154, 12.944], [8.468, 9.263, 19.779], [3.476, 8.519, 18.742], [7.07, 7.213, 23.03], [1.507, 3.478, 22.248], [5.367, 7.235, 24.25], [10.587, 3.402, 23.836], [2.803, 6.817, 20.843], [4.404, 3.564, 15.107], [1.284, 3.984, 18.723], [6.741, 9.987, 20.251], [4.756, 9.086, 20.192], [8.388, 1.237, 21.489], [8.15, 5.177, 18.315], [9.663, 8.993, 23.652], [5.476, 5.24, 17.524], [4.111, 5.458, 20.023], [5.461, 8.136, 16.919], [9.066, 2.223, 19.832], [8.13, 7.971, 24.423], [8.416, 6.095, 21.886], [9.279, 5.022, 23.41], [5.796, 1.869, 22.423], [3.737, 5.084, 16.479], [2.82, 2.029, 22.774], [4.999, 5.309, 22.002], [1.511, 10.024, 20.245], [2.435, 4.935, 23.254], [3.084, 10.411, 24.016], [8.588, 8.926, 21.941], [6.491, 3.791, 22.268], [7.885, 3.691, 16.314], [2.888, 5.675, 18.409], [2.38, 4.116, 20.493], [10.362, 6.682, 23.896], [4.278, 8.849, 23.486], [6.749, 7.021, 18.013], [3.835, 1.948, 18.663], [4.736, 3.57, 24.331], [5.597, 10.43, 23.976], [8.124, 3.209, 23.315], [4.451, 0.454, 19.691], [0.216, 7.391, 20.566], [9.476, 5.822, 20.126], [7.389, 3.589, 20.445], [9.49, 1.714, 23.193], [2.706, 3.417, 17.269], [0.311, 0.265, 23.804], [7.609, 9.044, 17.828], [6.534, 3.511, 18.301], [6.933, 0.029, 22.35], [1.678, 7.383, 19.15], [7.894, 2.017, 18.274], [2.982, 7.263, 23.712], [1.792, 0.133, 22.283], [3.529, 9.454, 21.722], [1.399, 6.74, 22.505], [5.904, 8.684, 22.083], [0.444, 1.732, 21.706], [0.192, 5.145, 21.937], [0.941, 8.709, 22.619], [1.098, 8.837, 17.835], [10.257, 2.889, 15.013], [2.878, 5.773, 12.428], [1.766, 0.736, 11.232], [4.853, 3.569, 19.634], [8.884, 5.378, 14.008], [2.77, 7.346, 14.28], [8.211, 7.331, 19.497], [3.931, 4.243, 13.437], [6.808, 6.545, 13.778], [0.997, 6.767, 14.212], [2.17, 1.876, 15.351], [8.935, 8.677, 11.764], [6.765, 9.775, 16.157], [2.839, 0.416, 17.379], [9.71, 0.284, 19.217], [2.069, 4.408, 14.785], [7.617, 6.389, 16.194], [1.095, 0.116, 18.528], [2.965, 7.042, 16.231], [0.135, 4.962, 14.422], [5.006, 10.36, 15.915], [0.423, 5.838, 18.654], [2.633, 9.106, 14.901], [5.31, 2.274, 17.437], [9.267, 2.068, 16.438], [5.465, 7.002, 19.659]]}, "run_times": ["melt and quench of 2 cells with the learned potential PET-MAD, 64 runs (170 atoms): 3,037 to 6,193 s each on 4 vCPUs (AMD EPYC, Intel Xeon).", "r²SCAN relaxation, 128 runs (170 atoms): 350 to 2,711 s each on 16 vCPUs (AMD EPYC, Intel Xeon).", "HSE06 single point, 4 runs (170 atoms): 1,071 to 3,193 s each on 16 vCPUs (AMD EPYC, Intel Xeon)."]}